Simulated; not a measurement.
{"formula": "CaBi2TeO8", "space_group": "Cmmm", "property": "band gap", "method": {"name": "HSE06, without phonons or spin–orbit coupling, but for the values that name the coupling", "program": "dft", "known_error": "In our tests HSE06 closed several narrow gaps, of up to 0.3 eV, and an optical one of 0.75 eV. A zero can also be false where the real crystal has a lower symmetry."}, "notes": ["The calculation keeps the crystal's symmetry, so it could miss a gap that needs orbitals or charges to order, or atoms to pair."], "caution": "The crystal's structure or ground state is in some doubt; see the notes after the results.", "values": {"band_gap_eV": 0.0, "band_gap_with_spin_orbit_eV": 0.0}, "structure": {"cell": {"a": 6.997, "b": 7.084, "c": 6.887}, "sites": [["Ca", "2a", 0, 0, 0], ["Bi", "4l", 0, 0.5, 0.2507], ["Te", "2d", 0, 0, 0.5], ["O", "4i", 0, 0.3189, 0], ["O", "4j", 0, 0.2787, 0.5], ["O", "8o", 0.1837, 0, 0.2908]], "relaxed_in": "r²SCAN", "starting_structure": "a calculated one from the Alexandria database"}, "ground_state": {"method": "r²SCAN", "program": "dft", "energy_above_hull_meV_per_atom": 109, "band_gap_eV": 0.0, "band_gap_with_spin_orbit_eV": 0.0, "magnetic_order": "none"}, "notes_on_the_results": {"notes": ["When HSE06 is made self-consistent with spin–orbit coupling, there is still no gap.", "The remaining notes are on the crystal's structure and ground state.", "By the formula's charges, its Bi has a partly filled s shell, so in the real crystal those ions may split into two valences and open a gap. In our tests BaBiO₃, SrBiO₃ and BiO₂ were metals with one Bi site, but had gaps in lower forms with two."]}, "run_times": {"this_property": ["HSE06 single point with band energies (12 atoms, 108 k-points, bands at 6 k-points): 30 s on 16 vCPUs (AMD EPYC).", "r²SCAN+SOC single point with band energies (12 atoms, 150 k-points, with a search for the band edges over many further k-points): 23 s on 16 vCPUs (AMD EPYC).", "HSE06+SOC single point with band energies (12 atoms, 108 k-points, bands at 3 k-points): 2.1 min on 32 vCPUs (AMD EPYC).", "Together these used 83 vCPU-minutes."]}}